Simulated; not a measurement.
{"formula": "HfTe2", "space_group": "P-3m1", "property": "sound speeds, the Debye temperature, and rough estimates of the thermal conductivity", "method": {"name": "Christoffel's equation for sound, starting from the crystal as relaxed in vdW-DF2", "program": "VASP 6.6.1", "run_in": "vdW-DF2", "by_quantity": ["Debye temperature, longitudinal speed of sound, transverse speed of sound: vdW-DF2, from the elastic constants"], "in_general": "The elastic constants, from strained cells in the ground state's own method, give the speeds and the Debye temperature. Cahill's model gives the conductivity of a glass, and Slack's formula a rough one for the crystal, with no scattering calculated and the anharmonicity guessed from Poisson's ratio. In our test on 51 measured crystals, with r²SCAN's elastic constants, Slack's was typically off by a factor of 2.6, either way. The ground state's own program gives the stresses. Our own scripts fit the elastic constants to them, and apply the published formulas."}, "values": {"longitudinal_sound_speed_of_a_polycrystal_in_km/s": 2.47, "shear_sound_speed_of_a_polycrystal_in_km/s": 1.45, "Debye_mean_of_the_sound_speeds_in_km/s": 1.48, "highest_sound_speed_in_any_direction_in_km/s": 3.22, "lowest_sound_speed_in_any_direction_in_km/s": 0.98, "acoustic_impedance_of_a_polycrystal_in_MRayl": 16.8, "Debye_temperature_from_the_elastic_constants_in_K": 135, "least_lattice_thermal_conductivity_at_300_K_by_Cahill's_model_in_W/(m_K)": 0.27, "lattice_thermal_conductivity_at_300_K_by_Slack's_formula_in_W/(m_K)": null}, "structure": {"cell": {"a": 4.153, "c": 7.072}, "sites": [["Hf", "1a", 0, 0, 0], ["Te", "2d", "1/3", "2/3", 0.2483]], "relaxed_in": "vdW-DF2", "starting_structure": "a calculated one from the Materials Project"}, "notes_on_the_results": {"notes": ["Sound, from the elastic constants by VASP's vdW-DF2: in a polycrystal 2.47 km/s lengthwise and 1.45 in shear, from a bulk modulus of 22.5 GPa, a shear modulus of 14.3 GPa and a density of 6.82 g/cm³. Its acoustic impedance is 16.8 MRayl.", "The three waves' speeds in km/s are 3.22, 2.02 and 0.98 along a; 1.94, 1.00 and 1.00 along c. Over all directions they range from 0.98 to 3.22.", "Debye temperature: 135 K, from a mean speed of 1.48 km/s, which is over the single crystal's directions and weights the slowest waves most.", "Cahill's model gives 0.27 W/(m K) at 300 K for the conductivity that its lattice would have as a glass, which is roughly the least that it could have.", "In vdW-DF2 it is a metal, whose electrons carry and scatter heat, so Slack's estimate is left out."]}, "run_times": {"this_calculation": ["The learned potential PET-OMat, finite-difference Hessian to precondition DFT's relaxation, 4 runs (3 atoms): 8 to 9 s each on 4 vCPUs (AMD EPYC), summing to 35 s.", "VASP, vdW-DF2 relaxation in a fixed cell for the elastic constants, 4 runs (3 atoms, 3,564 k-points): from 6.0 min to 11 min (both of those: 3 steps) on 16 vCPUs, summing to 33 min.", "Together these used 8.8 vCPU-hours."]}}